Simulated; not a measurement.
{"formula": "K4CeY3S8", "space_group": "R-3m", "property": "electric field gradients and quadrupole couplings", "method": {"name": "r²SCAN+rVV10", "program": "dft", "known_error": "In our tests on 74 crystals, none a known magnet or with a U, 83 quadrupole couplings lay typically 10% from the measured ones, but small ones can be far off, and in four salts with nearly degenerate d orbitals Fe's Mössbauer splittings were mostly 1.6 to 3 times too large."}, "notes": ["The gradients are for atoms at rest. Vzz is the tensor's principal value of largest size. A coupling is the size of eQVzz/h, for the isotope's tabulated quadrupole moment Q (Stone, IAEA, INDC(NDS)-0833, 2021). A site's number counts its element's sites in the structure's order.", "Spin–orbit coupling is left out, which can move the gradients at and beside Ce. In our tests it moved some heavy elements' by next to nothing, and Bi's in Bi₂Se₃ by over half.", "The gradients are those of the magnetic state, whose order, uneven filling of the orbitals or slight distortion can give a site a gradient or an asymmetry that the structure's symmetry forbids. Where it makes a site's atoms differ, the largest is given. An NQR line leaves out the hyperfine field of that order, which would split it.", "The remaining notes are on the crystal's structure and ground state.", "r²SCAN leaves the 4f electron of trivalent Ce at the Fermi level, which can make an insulator a metal. A partly filled 4f shell has several states in r²SCAN, and a calculation can end in one that is up to 0.1 eV per atom above the lowest.", "Beside the open 4f shell of trivalent Ce, Eu or Yb, the gap in r²SCAN+rVV10 usually opens at the 4f levels, and was 4 to 8 times too narrow in our tests on five oxides.", "r²SCAN+rVV10 can choose the wrong magnetic order, or give one to a crystal that really has none."], "caution": "The crystal's structure or ground state is in some doubt; see the notes after the results.", "structure": {"cell": {"a": 8.149, "c": 21.798}, "sites": [["K", "3a", 0, 0, 0], ["K", "9e", 0.5, 0, 0], ["Ce", "3b", 0, 0, 0.5], ["Y", "9d", 0.5, 0, 0.5], ["S", "6c", 0, 0, 0.2346], ["S", "18h", 0.1624, 0.8376, 0.0979]], "relaxed_in": "r²SCAN+rVV10", "starting_structure": "a calculated one from the Alexandria database"}, "values": {"sites": {"K1": {"Vzz_1e21_V_per_m2": -1.95, "asymmetry": 0.0, "Vzz_axis": "along c", "isotope": "39K", "quadrupole_coupling_size_MHz": 2.84, "highest_NQR_line_MHz": 1.42}, "K2": {"Vzz_1e21_V_per_m2": -1.61, "asymmetry": 0.08, "Vzz_axis": "along c", "isotope": "39K", "quadrupole_coupling_size_MHz": 2.34, "highest_NQR_line_MHz": 1.17}, "Ce": {"Vzz_1e21_V_per_m2": null}, "Y": {"Vzz_1e21_V_per_m2": 2.15, "asymmetry": 0.26}, "S1": {"Vzz_1e21_V_per_m2": -0.45, "asymmetry": 0.0, "isotope": "33S", "quadrupole_coupling_size_MHz": 0.75, "highest_NQR_line_MHz": 0.375}, "S2": {"Vzz_1e21_V_per_m2": -1.41, "asymmetry": 0.22, "isotope": "33S", "quadrupole_coupling_size_MHz": 2.36, "highest_NQR_line_MHz": 1.19}}}, "ground_state": {"method": "r²SCAN+rVV10", "program": "dft", "energy_above_hull_meV_per_atom": 5, "magnetic_order": "ferromagnetic", "kind_of_order_is_decided_in_this_method": false}, "notes_on_the_results": {"notes": ["In 10²¹ V/m², Vzz comes out as +5.04 (asymmetry 0.00) at Ce. That isn't given as a value, since the f shell may be partly filled, and this calculation can't be relied on for which of its orbitals are filled.", "The remaining notes are on the crystal's structure and ground state.", "The magnetic order is undecided, since the lowest states are too close to rank with confidence. The spins lie 8.1 Å or more apart and hardly couple, so they would be paramagnetic at all but the lowest temperatures."]}, "run_times": {"this_property": ["r²SCAN+rVV10 single point with electric field gradients (16 atoms, 128 k-points, spin-polarised): 16 s on 16 vCPUs (AMD EPYC)."]}}